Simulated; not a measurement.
{"formula": "Cd3P2", "space_group": "P4_2/nmc", "property": "an insulator's optical gap, which is its quasiparticle gap less the exciton's binding", "method": {"name": "G₀W₀ with the Wannier–Mott model, starting from the crystal as relaxed in r²SCAN", "program": "dft", "as_run": ["Optical gap by G₀W₀, with the Wannier–Mott model in place of the Bethe–Salpeter equation, in the DFT code, from r²SCAN's states on its structure from r²SCAN. Spin–orbit coupling, phonons and the ions' screening are left out."], "by_quantity": ["optical gap: G₀W₀ and the Wannier–Mott model, for the lowest exciton, which may be dark or indirect; with the binding by the Wannier–Mott model"], "in_general": "The lowest singlet exciton's binding energy is taken off G₀W₀'s gap from r²SCAN, which copper can make 1 eV too low. Spin–orbit coupling, phonons and the ions' screening are left out. The result missed 45 measured optical gaps above 3 eV by 0.4 eV on average, against HSE06's 0.8. It was 0.3 eV too high in d⁰ and f⁰ oxides under 5 eV, probably partly because our basis is incomplete, and averaged 0.3 too low above 5 eV. The DFT code calculates the quasiparticle levels and solves the equation. Our own scripts extrapolate both in k-points and basis, subtract the binding from the gap, and use the Wannier–Mott formula for an exciton that is too wide.", "caveats": ["No parameter was fitted to measurement, but r²SCAN is G₀W₀'s usual start here because it came nearest to measured gaps in tests, which may have included this crystal.", "This is the tetragonal Cd₃P₂, of the Zn₃P₂ type. It has also been described as cubic."]}, "notes": ["Optical gap by G₀W₀, with the Wannier–Mott model in place of the Bethe–Salpeter equation, in the DFT code, from r²SCAN's states on its structure from r²SCAN. Spin–orbit coupling, phonons and the ions' screening are left out."], "structure": {"origin_choice": 2, "cell": {"a": 8.788, "c": 12.341}, "sites": [["Cd", "8g", 0.25, 0.0398, 0.1325], ["Cd", "8g", 0.25, 0.5068, 0.3998], ["Cd", "8g", 0.25, 0.5355, 0.8511], ["P", "4c", 0.75, 0.25, 0.0073], ["P", "4d", 0.25, 0.25, 0.4906], ["P", "8f", 0.0075, 0.9925, 0.25]], "relaxed_in": "r²SCAN", "starting_structure": "a calculated one from the Materials Project"}, "values": {"optical_gap_by_G₀W₀_and_the_Wannier–Mott_model_in_eV": "0.44 (with the binding by the Wannier–Mott model)", "energy_of_the_lowest_direct_exciton_by_G₀W₀_and_the_Wannier–Mott_model_in_eV": 0.44, "excess_of_the_least_direct_gap_over_the_band_gap_by_G₀W₀_before_the_exciton_in_eV": 0, "binding_energy_of_the_exciton_that_the_optical_gap_counts_in_eV": "0.0 (by the Wannier–Mott model)", "band_gap_by_G₀W₀_before_the_exciton_in_eV": 0.44, "is_found_to_have_a_dark_or_weak_lowest_exciton_with_no_bright_line_within_0.4_eV_(counted_as_no_if_its_brightness_isn't_calculated)": false}, "notes_on_the_results": {"notes": ["Band gap by G₀W₀: 0.44 eV, direct, at Γ.", "The bands' curvature at r²SCAN's least direct gap suggests an exciton with a radius of 228 Å, too wide for the equation's k-meshes, so the equation wasn't tried. The Wannier–Mott model stands in, with r²SCAN's masses and an electronic permittivity of 13.34 by perturbation theory. It gives a binding energy of 0.00 eV. The exciton's brightness isn't calculated.", "Optical gap: 0.44 eV, with a numerical error of about 0.05 eV."], "on_the_method": {"caveats": ["The bands' curvature at r²SCAN's least direct gap suggests an exciton with a radius of 228 Å, too wide for the equation's k-meshes, so the equation wasn't tried. The Wannier–Mott model stands in, with r²SCAN's masses and an electronic permittivity of 13.34 by perturbation theory. It gives a binding energy of 0.00 eV."], "uncertainty_of_the_calculation": {"optical gap": "0.05 eV"}}}, "run_times": {"this_calculation": ["G₀W₀@r²SCAN quasiparticle energies with their ground state, 3 runs (40 atoms): from 22 s (1 k-point, 2,444 bands, 100 eV screening cutoff) to 66 s (4 k-points, 2,444 bands, 100 eV screening cutoff) on 16 vCPUs (AMD EPYC), summing to 2.0 min.", "G₀W₀@r²SCAN quasiparticle energies with their ground state, 3 runs (40 atoms): from 1.8 min (1 k-point, 4,867 bands, 165 eV screening cutoff) to 4.2 min (1 k-point, 9,354 bands, 260 eV screening cutoff) on 60 vCPUs (AMD EPYC), summing to 8.3 min.", "r²SCAN single point with band energies, 2 runs (40 atoms, 36 k-points): 11 s (bands at 1 k-point) and 70 s (bands at 53 k-points) on 16 vCPUs (AMD EPYC).", "r²SCAN DFPT permittivity and Born charges with their ground state (40 atoms, 96 k-points, 1,440-point k-mesh for the field's response in a reduced basis): 21 min on 32 vCPUs (AMD EPYC).", "Together these used 20 vCPU-hours."]}}